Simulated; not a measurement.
{"property": "XPS core-level shifts at a defect", "host": "4H-SiC", "formula": "SiC", "space_group": "P6_3mc", "defect": "Mg on a site of Si next to an interstitial O", "symbol": "Mg_Si–O_i(-2)", "charge": -2, "series": ["Core-level shifts of Mg in 4H-SiC", "Core-level shifts of O in 4H-SiC", "Core-level shifts of the host's atoms around a guest on a site of Si next to an interstitial O in 4H-SiC"], "method": "Every value is calculated by DFT, and not measured, in the plane-wave PAW program VASP 6.6.1. The cell has 160 sites, on a lattice from r²SCAN in our DFT code, with one mean-value k-point, a cutoff of 410 eV and the PAW files C, Mg_GW, O and Si_GW. The start is the lowest state of this charge in an earlier search of many sites, shapes and spins, in r²SCAN and HSE06, and in further HSE06 relaxations that bettered it. Its relaxation is in the meta-GGA r²SCAN, as a closed shell. That state's bonds, charges and core levels are used to choose at most three atoms, within 5.5 Å of the defect. On that structure, r²SCAN, the screened hybrid HSE06 and the GGA PBEsol give each one's binding energy as the difference of two total energies (ΔSCF), without and with a whole core hole. Its electron leaves the cell, the valence electrons relax, and the atoms and the other core electrons are held. The hole has no spin, and there is no spin–orbit coupling. Such an energy holds a constant of the PAW file, so only its shift is given, from a reference in the same supercell. Our own code aligns each cell with the perfect one by its far atoms' core levels, and takes out the potential of a charged defect's images, as Kumagai and Oba's point charges (Phys. Rev. B 89, 195205) in the crystal's calculated static permittivity. Bader charges are from critic2, with the smooth valence density summed in the whole density's basins, so they can differ from all-electron ones. The warm-ups start from neutral atoms' density, which in a charged cell draws a harmless warning from VASP's mixer (BRMIX).", "definitions": "A positive shift is to a higher binding energy. It's that between two peaks of one sample, with one Fermi level, in the limit of few defects. A defect that moves the Fermi level also moves all the peaks together, which isn't counted. A charged defect's own potential is counted, with no screening by free carriers or by a nearby defect of the other sign. The initial-state part is from the Kohn–Sham core level in the ground state, and the screening part is the rest, which is negative where the electrons screen the hole better than at the reference. The final state is the one that an SCF with a closed shell reached, and there are no satellites, widths or intensities. Few atoms lie beside a dilute defect, so a shift doesn't show that its peak could be seen. A small v is a vacancy.", "lab_check": "This method missed its lab check, whose mark was a mean miss of 25%. On 36 shifts of a host's atom with one or two known bonds changed, r²SCAN's mean miss was 0.63 eV, or 56% of the measured shifts' mean size (59% in HSE06 and 52% in PBEsol). Of the 34 that were measured at 0.3 eV or more, it gave 33 the right sign and 1 almost no shift, but it gave the smaller shift of Si–H in silicon the wrong sign. All are lines of O, C, Si, Ge or As, so no metal's line was checked, and none was measured at a lone defect in a bulk crystal. They are of the same bond at a surface, at an interface or in a film, where its strain, screening and charge differ. Our shift was too large in 13 of the 14 where our defect was charged (mostly O–H), and too small in 15 of the 22 where it was neutral. On 6 shifts between two forms of a guest, mostly in heavily doped or implanted samples, r²SCAN's mean miss was 2.55 eV (89%), with every sign right. Most of that miss is from two shifts in SiO₂ between forms of opposite charge, which it made about 2.5 times too large.", "known_error": "In our tests in r²SCAN, a cell about twice as large moved 35 shifts at 16 charged defects by a mean 0.02 eV (1.5% of their mean size) and at most 0.08, and 12 shifts at 6 neutral ones by a mean 0.04 eV (6%) and at most 0.15, at a deep defect in silicon. A cutoff of 600 eV with harder PAW files for the light elements moved 20 shifts by a mean 0.01 eV (0.7%). Like atoms' core levels in the perfect cells differ by up to 0.04 eV, and mostly by under 0.01, so a shift of under 0.1 eV means little. Searching 61 defects again, with three times the random moves, found a lower state at 7 of their 183 stable charges (4%).", "notes": ["In our test on one pair of gas molecules, the frozen core of this PAW file for Mg made the Mg 2p shift 13% larger than all-electron ΔSCF's in PySCF.", "In our tests on a few gas molecules, the frozen core of this PAW file for Si made Si 2p shifts about 10% larger than all-electron ΔSCF's in PySCF with bonds to F or Cl, and about 20% with bonds to O."], "lines": [{"line": "Mg 2p", "atom": "Mg1", "which": "the defect's own Mg", "neighbours_in_r²SCAN": "4 C at 2.11 to 2.19 Å and 1 O at 2.17 Å", "Bader_charge_in_r²SCAN_e": 1.59, "against": "the line of Mg_Si(-2) in the same crystal", "shift_eV": {"r²SCAN": 0.27, "HSE06": 0.27, "PBEsol": 0.25}, "agreement_between_methods": "The three methods agree on the sign. They span 0.02 eV, or 8% of their mean size.", "parts_in_r²SCAN_eV": {"initial_state": 0.2, "screening": 0.07}, "alignment_and_images_included_in_r²SCAN_eV": 0.04, "reference_sites_in_r²SCAN": [{"neighbours": "4 C at 2.08 to 2.10 Å", "Bader_charge_e": 1.56}]}, {"line": "O 1s", "atom": "O2", "which": "the defect's own O", "neighbours_in_r²SCAN": "1 C at 1.42 Å, 1 Si at 1.60 Å and 1 Mg at 2.17 Å", "Bader_charge_in_r²SCAN_e": -1.47, "against": "the line of O_C(+2) in the same crystal", "shift_eV": {"r²SCAN": -3.13, "HSE06": -3.16, "PBEsol": -2.88}, "agreement_between_methods": "The three methods agree on the sign. They span 0.28 eV, or 9% of their mean size.", "parts_in_r²SCAN_eV": {"initial_state": -3.97, "screening": 0.84}, "alignment_and_images_included_in_r²SCAN_eV": -1.33, "reference_sites_in_r²SCAN": [{"neighbours": "4 Si at 2.00 to 2.02 Å", "Bader_charge_e": -1.66}]}, {"line": "Si 2p", "atom": "Si4", "which": "the Si whose bonds the defect changes most, or one of several such, which is on or near a site of its own, 1.6 Å from the nearest part of the defect", "neighbours_in_r²SCAN": "1 O at 1.60 Å and 3 C at 1.79 to 1.85 Å", "Bader_charge_in_r²SCAN_e": 2.86, "against": "the line of Si on the same kind of site in the perfect crystal", "shift_eV": {"r²SCAN": -0.87, "HSE06": -0.89, "PBEsol": -0.87}, "shift_from_the_mean_line_of_all_its_sites_eV": {"r²SCAN": -0.85, "HSE06": -0.87, "PBEsol": -0.85}, "agreement_between_methods": "The three methods agree on the sign. They span 0.02 eV, or 2% of their mean size.", "parts_in_r²SCAN_eV": {"initial_state": -1.04, "screening": 0.17}, "alignment_and_images_included_in_r²SCAN_eV": -0.65, "reference_sites_in_r²SCAN": [{"share": 0.5, "neighbours": "4 C at 1.88 to 1.89 Å", "Bader_charge_e": 2.74, "shift_from_the_mean_eV": -0.02}, {"is_this_atom's": true, "share": 0.5, "neighbours": "4 C at 1.89 to 1.90 Å", "Bader_charge_e": 2.73, "shift_from_the_mean_eV": 0.02}]}], "structure_in_r²SCAN": {"shape": "One Mg lies on a 4-fold site of Si, with 4 C at 2.11 to 2.19 Å and 1 O at 2.17 Å. One O lies between the sites, with 1 C at 1.42 Å, 1 Si at 1.60 Å and 1 Mg at 2.17 Å. Those two atoms are 2.17 Å apart. Of the host's other atoms, these have drawn apart: Si–C from 1.89 to 2.81 Å. The site of Si that holds Mg is of kind 1 of 2, which has 4 C at 1.88 to 1.89 Å in the perfect crystal.", "largest_force_eV_per_Å": 0.03, "triplet_above_the_closed_shell_at_this_structure_and_k_point_eV": 2.5, "nearest_and_most_shifted_atoms": {"columns": "atom, x, y and z (Å from the defect's middle), Bader charge (e), and initial-state shift (eV; C 1s, Mg 2p, O 1s and Si 2p) from its own site in the perfect crystal, or for one of the defect's own atoms from its reference", "rows": ["Mg1 0.220 0.127 1.055 +1.59 +0.20", "O2 -0.220 -0.127 -1.054 -1.47 -3.97", "C3 0.692 0.402 -2.009 -1.51 +0.06", "Si4 -1.605 -0.927 -1.086 +2.86 -1.04", "C5 2.050 -0.778 0.524 -2.74 -2.06", "C6 0.347 2.167 0.524 -2.74 -2.04", "C7 -1.614 -0.932 0.704 -2.75 -2.43", "C8 0.306 0.176 3.246 -2.73 -1.80", "Si9 2.057 -0.675 -1.288 +2.76 -1.17", "Si10 0.440 2.120 -1.289 +2.76 -1.17", "C11 -1.282 -2.551 -1.907 -2.77 -0.67", "C12 -2.851 0.164 -1.907 -2.77 -0.67", "Si13 0.370 0.214 -3.823 +2.73 -0.68", "Si14 1.876 -2.444 1.217 +2.74 -0.94", "Si15 -1.183 2.845 1.219 +2.74 -0.94", "Si16 -1.293 -2.553 1.304 +2.77 -1.10", "Si17 -2.858 0.156 1.304 +2.77 -1.10"]}, "references": {"Mg_Si(-2)": "One Mg lies on a 4-fold site of Si, with 4 C at 2.08 to 2.10 Å. The site of Si that holds Mg is of kind 1 of 2, which has 4 C at 1.88 to 1.89 Å in the perfect crystal.", "O_C(+2)": "One O lies on a 4-fold site of C, with 4 Si at 2.00 to 2.02 Å. The site of C that holds O is of kind 1 of 2, which has 4 Si at 1.88 to 1.90 Å in the perfect crystal."}, "primitive_cell_Å": ["3.0779 0.0000 0.0000", "-1.5390 2.6655 0.0000", "0.0000 0.0000 10.0772"], "supercell_matrix": [[0, 4, 0], [2, -1, -1], [-5, -2, 0]], "nearest_image_Å": 12.3}, "run_times": ["r²SCAN relaxation in VASP, with core levels and a triplet's single point, 3 runs (160 to 161 atoms): 415 to 731 s each on 16 vCPUs (AMD EPYC, Intel Xeon).", "r²SCAN relaxation of the perfect cell in VASP, with core levels and Bader charges (160 atoms): 369 s on 16 vCPUs (AMD EPYC).", "r²SCAN single point in VASP, and its Bader charges in critic2, 4 runs (160 to 161 atoms): 139 to 310 s each on 16 vCPUs (AMD EPYC, Intel Xeon).", "r²SCAN single points without a core hole and with each, in VASP, from a semilocal warm-up, 5 runs (160 to 161 atoms): 379 to 1,103 s each on 16 vCPUs (AMD EPYC, Intel Xeon).", "HSE06 single point without a core hole, in VASP, from a semilocal warm-up, 4 runs (160 to 161 atoms): 552 to 713 s each on 16 vCPUs (AMD EPYC, Intel Xeon).", "HSE06 single point with a core hole, in VASP, from a semilocal warm-up, 9 runs (160 to 161 atoms): 361 to 757 s each on 16 vCPUs (AMD EPYC, Intel Xeon).", "PBEsol single points without a core hole and with each, in VASP, from a semilocal warm-up, 5 runs (160 to 161 atoms): 113 to 264 s each on 16 vCPUs (AMD EPYC).", "PBEsol single point without a core hole, in VASP, from a semilocal warm-up (160 atoms): 72 s on 16 vCPUs (AMD EPYC)."]}